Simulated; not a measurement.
{"what": "The least recoil energy that knocks Br off a surface, as in sputtering and in the ion step of plasma atomic layer etching", "surface": "bare Ge(100), with buckled dimers (p(2×2)), then modified (added HBr: 4 in the cell, or 3.1 per nm²)", "kick": "It's given to the Br atom, along the outward normal.", "series": "Other records change the material, its ending, the modifier, its coverage, the kicked atoms or the angle.", "method": "Born–Oppenheimer molecular dynamics in plane-wave PAW DFT, with r²SCAN in VASP, a cutoff of 400 eV and no dipole correction. It has a shifted 2×2 mesh, Gaussian smearing of 0.08 eV, whose free energy it follows, and the PAW files Br, Ge and H.", "search": "The kicked atoms are given one common velocity, and the rest start still, at 0 K. Velocity Verlet moves them on VASP's forces, with no thermostat and a time step that keeps each move under about 0.1 Å. As bonds stretch, the electrons are solved again from spin-polarised starts, and a lower state is taken. A trial near the threshold then goes back to about where that state became the lower. The energy that it still gains is added to the outward motion of the kicked atoms and their ligands. A trial ends once the leading atom has turned back, or has come clear, with whatever it carries, by 2.5 Å more than the covalent radii's sum and at least 4 Å, or by 0.8 Å less once it's over the whole slab and pulled by under 0.2 eV/Å. One that does neither in 1.6 ps or 700 steps, or that nears the slab's next image, counts as not leaving. One that is clear counts as leaving if it has energy to spare. That is its kinetic energy along the normal, less the binding that remains and the numerical drift of the total energy, of which a hot molecule, or one with atoms that weren't kicked, is charged only its rise's share. The binding comes from the slab and the fragment calculated apart, each neutral and as it stands. Kicks are tried until one that takes it off and one that doesn't lie within 6%. That assumes that a stronger kick never does less, which can fail where the atom runs into others or can take them with it. Where that seemed likely, a weaker kick was tried too.", "limits": "This is one site and one direction, and counts only the first flight. What leaves is taken to be neutral, and the electrons stay in their lowest state that was found. Their total spin is free to change, which a real flight may be too quick for, and would then cost more. There are no vibrations, which would spread the threshold, and no spin–orbit coupling, which would lower it for a heavy open-shell atom. It isn't the ion energy at which sputtering begins, since an ion passes on only part of its energy, and that has to be turned outwards.", "check_against_measurements": "Three thresholds in r²SCAN were checked against electron-beam damage. A threshold's largest part is the energy to free an atom, which was checked by 24 elements' cohesive energies, without zero-point or spin–orbit terms. In r²SCAN those are a mean of 0.36 eV (6%) off, and the differences between elements 0.51 eV (25%), of which 94% have the right sign. The three thresholds meet the marks that were set beforehand, but those differences miss theirs, of 20%, so a comparison between elemental solids is rough. Its bonds to other elements weren't checked.", "slab": "Br₄Ge₅₆H₂₀, over 128 Å². The slab was cut from the bulk crystal, with 7 atomic layers and an H-capped back. The lowest 2 layers and their H are held. Of the surface before its modification: The p(2×2) buckling stands in for the real face's closely related c(4×2). The modified layer is the lowest, in r²SCAN+rVV10 in our DFT code, of those that learned potentials proposed after 10,432 trial structures. A plasma leaves a layer that is less ordered, and often thicker. Its lattice is r²SCAN+rVV10's, from our DFT code. Its free atoms were relaxed in r²SCAN in VASP, to a largest force of 0.03 eV/Å.", "threshold_in_r²SCAN": {"eV": 3.83, "between_eV": [3.698, 3.901], "found": "where the spare energy vanishes, by interpolation", "the_Br_leaves_just_above_it_as": "Br", "ratio_to_the_frozen_removal_energy": 1.17}, "the_kicked_atoms": {"about": "In r²SCAN, before the kick. Bonds are judged by distance, up to 1.25 times the covalent radii's sum, but none is counted between a compound's cations, and only one for an H on a non-metal. Bader's charges scatter by about 0.1 e between like atoms, and divide a bond between the host's own atoms unreliably.", "kicked_mass_Da": 79.9, "depth_of_the_Br_under_the_highest_atom_Å": 0.0, "bonds_to_the_rest_Å": {"Br–Ge": [2.34]}, "Bader_charges_e": {"the_kicked_Br": -0.45, "mean_of_the_atoms_that_hold_it": {"Ge": 0.36}}, "the_slab's_gap_on_these_k_points_eV": 1.42}, "frozen_removal_energy": {"about": "The energy to take the kicked atoms far away with every atom frozen, theirs and the slab's, as single points on the r²SCAN structure. The slab and the free atoms are each neutral, and each the lowest that a few starting spins led to. The other methods start from r²SCAN's electronic states, and only rVV10 has long-range dispersion. Nothing relaxes, so it's more than a desorption energy.", "eV": {"r²SCAN": 3.28, "r²SCAN+rVV10": 3.4, "PBEsol": 3.45, "RPBE": 2.96, "HSE06": 3.22}, "the_methods": "agree that it costs energy", "spread_eV": 0.49, "spread_%_of_r²SCAN's": 15.0, "moments_in_r²SCAN_μB": {"free Br": 1, "the slab that is left": 1.0}}, "trials_in_r²SCAN": [{"kick_eV": 3.698, "outcome": "Br comes clear, but would fall back", "after_fs": 267, "steps_calculated": 122, "highest_rise_Å": 3.16, "kinetic_energy_along_the_normal_eV": 0.06, "binding_that_remains_eV": 0.27, "spare_eV": -0.21, "gained_by_changes_of_spin_state_eV": 0.02, "drift_of_the_total_energy_%_of_the_kick": 0.0}, {"kick_eV": 3.901, "outcome": "Br leaves", "after_fs": 161, "steps_calculated": 74, "highest_rise_Å": 2.83, "kinetic_energy_along_the_normal_eV": 0.43, "binding_that_remains_eV": 0.33, "spare_eV": 0.11, "gained_by_changes_of_spin_state_eV": 0.02, "drift_of_the_total_energy_%_of_the_kick": 0.0}, {"kick_eV": 4.889, "outcome": "Br leaves", "after_fs": 111, "steps_calculated": 51, "highest_rise_Å": 2.78, "kinetic_energy_along_the_normal_eV": 1.6, "binding_that_remains_eV": 0.32, "spare_eV": 1.27, "gained_by_changes_of_spin_state_eV": 0.02, "drift_of_the_total_energy_%_of_the_kick": 0.3}], "the_slowest_flight_that_left": {"about": "In r²SCAN, after the kick of 3.901 eV. The rise, the kinetic energy and the pull are along the normal, for the centre of mass of the kicked atoms with any ligands that hung on them, less any that have broken away. Their moment is that within the PAW spheres, which hold only part of it.", "columns": ["fs", "rise_Å", "kinetic_energy_eV", "the_cell's_potential_energy_eV", "pull_back_eV_per_Å", "moment_μB"], "rows": [[18.39, 0.54, 3.15, 0.72, 1.98, 0.0], [38.19, 1.04, 2.19, 1.56, 1.8, 0.0], [62.39, 1.54, 1.38, 2.28, 1.43, 0.0], [93.19, 2.03, 0.81, 2.85, 0.88, 0.33], [132.79, 2.52, 0.52, 3.14, 0.35, 0.41]], "hardest_pull_eV_per_Å": 2.01, "at_a_rise_of_Å": 0.6, "as_Br_comes_clear": {"angle_from_the_normal_deg": 22, "kinetic_energy_of_its_sideways_motion_eV": 0.07, "kinetic_energy_of_the_slab_eV": 0.17, "largest_move_of_an_atom_of_the_slab_Å": 0.48}}, "least_energy_of_a_particle_that_could_give_the_kick": {"about": "By the kinematics of one elastic head-on collision, from the r²SCAN threshold. They hold only for one direct hit from behind the atom, as by an electron that has crossed a thin foil, and aren't thresholds for a plasma's ions.", "an_ion_eV": {"He": 21.1, "Ne": 5.95, "Ar": 4.31, "Kr": 3.83, "Xe": 4.07}, "an_electron_keV": 124.0}, "tests_of_the_method": {"The frozen removal energy in r²SCAN on a Γ-centred 3×3 mesh": {"eV": 3.28, "difference_eV": 0.0, "difference_%": 0.0}}, "structure": {"about": "In Å, with atoms counted from 0.", "cell": [[11.313, 0.0, 0.0], [0.0, 11.313, 0.0], [0.0, 0.0, 25.4]], "symbols": ["Ge", "Ge", "Ge", "Ge", "Ge", "Ge", "Ge", "Ge", "Ge", "Ge", "Ge", "Ge", "Ge", "Ge", "Ge", "Ge", "H", "H", "H", "H", "H", "H", "H", "H", "H", "H", "H", "H", "H", "H", "H", "H", "Ge", "Ge", "Ge", "Ge", "Ge", "Ge", "Ge", "Ge", "Ge", "Ge", "Ge", "Ge", "Ge", "Ge", "Ge", "Ge", "Ge", "Ge", "Ge", "Ge", "H", "H", "Br", "Br", "Ge", "Ge", "Ge", "Ge", "Ge", "Ge", "Ge", "Ge", "Ge", "Ge", "Ge", "Ge", "Ge", "Ge", "Ge", "Ge", "Ge", "Ge", "Ge", "Ge", "H", "H", "Br", "Br"], "positions": [[8.485, 5.657, 2.938], [0.0, 8.485, 2.938], [8.485, 0.0, 2.938], [0.0, 2.828, 2.938], [2.828, 5.657, 2.938], [5.657, 8.485, 2.938], [2.828, 0.0, 2.938], [5.657, 2.828, 2.938], [9.899, 4.243, 4.352], [1.414, 7.071, 4.352], [9.899, 9.899, 4.352], [1.414, 1.414, 4.352], [4.243, 4.243, 4.352], [7.071, 7.071, 4.352], [4.243, 9.899, 4.352], [7.071, 1.414, 4.352], [7.63, 4.815, 2.007], [9.34, 6.498, 2.007], [0.842, 9.34, 2.007], [10.472, 7.63, 2.007], [7.648, 10.459, 2.0], [9.322, 0.855, 2.0], [10.459, 1.992, 2.0], [0.855, 3.665, 2.0], [1.992, 4.802, 2.0], [3.665, 6.511, 2.0], [4.802, 7.648, 2.0], [6.511, 9.322, 2.0], [1.974, 10.472, 2.007], [3.683, 0.842, 2.007], [4.815, 1.974, 2.007], [6.498, 3.683, 2.007], [0.019, 5.638, 5.764], [2.849, 8.465, 5.761], [11.293, 0.021, 5.763], [2.807, 2.85, 5.761], [1.416, 4.243, 7.257], [4.242, 7.074, 7.256], [1.416, 9.9, 7.096], [4.242, 1.417, 7.097], [2.828, 5.659, 8.72], [5.657, 8.487, 8.72], [2.828, 0.002, 8.468], [5.656, 2.831, 8.468], [4.332, 4.184, 10.026], [7.132, 6.983, 10.026], [4.181, 9.991, 10.024], [6.981, 1.477, 10.025], [6.175, 5.14, 11.319], [9.023, 7.949, 11.256], [5.139, 0.519, 11.318], [7.948, 3.366, 11.256], [5.504, 0.154, 12.766], [5.811, 5.504, 12.767], [8.577, 2.739, 13.419], [2.739, 2.921, 13.419], [-5.637, -0.019, 5.764], [-2.808, 2.808, 5.761], [5.637, -5.636, 5.764], [-2.849, -2.807, 5.761], [-4.24, -1.414, 7.257], [-1.415, 1.417, 7.256], [-4.241, 4.243, 7.097], [-1.415, -4.24, 7.097], [-2.828, 0.002, 8.72], [0.0, 2.83, 8.72], [-2.829, -5.655, 8.468], [0.0, -2.825, 8.468], [-1.325, -1.473, 10.026], [1.475, 1.326, 10.026], [-1.476, 4.334, 10.025], [1.324, -4.18, 10.025], [0.519, -0.517, 11.319], [3.366, 2.293, 11.256], [-0.518, -5.137, 11.318], [2.292, -2.29, 11.256], [-0.153, -5.503, 12.766], [0.154, -0.152, 12.767], [2.921, -2.917, 13.419], [-2.918, -2.736, 13.419]], "held_atoms": [0, 1, 2, 3, 4, 5, 6, 7, 8, 9, 10, 11, 12, 13, 14, 15, 16, 17, 18, 19, 20, 21, 22, 23, 24, 25, 26, 27, 28, 29, 30, 31], "kicked_atoms": [54], "direction_of_the_kick": [0, 0, 1], "moves_of_over_0.2_Å_by_the_end_of_the_trial_at_3.901_eV": {"Ge 47": [0.11, 0.08, 0.26], "Ge 48": [0.02, -0.02, 0.21], "Ge 51": [0.02, -0.02, 0.48], "Br 54": [-0.34, 0.34, 2.83], "Ge 70": [-0.09, -0.11, 0.26]}}, "run_times": ["r²SCAN relaxation in VASP (80 atoms): 528 s on 32 vCPUs (AMD EPYC).", "single point in VASP (r²SCAN), 7 runs (79 to 80 atoms): 78 to 413 s each on 32 vCPUs (AMD EPYC, Intel Xeon).", "single points of a free atom or molecule in VASP, in several spin states (r²SCAN) (1 atoms): 54 s on 16 vCPUs (AMD EPYC).", "a leg of a r²SCAN trajectory in VASP, 5 runs (80 atoms): 1,928 to 4,631 s each on 32 vCPUs (AMD EPYC, Intel Xeon).", "single points in VASP (r²SCAN, r²SCAN+rVV10, PBEsol, RPBE), 2 runs (79 to 80 atoms): 269 to 1,134 s each on 32 vCPUs (AMD EPYC).", "single points of a free atom or molecule in VASP, in several spin states (r²SCAN, r²SCAN+rVV10, PBEsol, RPBE) (1 atoms): 83 s on 16 vCPUs (AMD EPYC).", "r²SCAN single point in VASP, with Bader's charges by critic2 (80 atoms): 116 s on 32 vCPUs (AMD EPYC).", "single points in VASP (r²SCAN, HSE06), 2 runs (79 to 80 atoms): 1,324 to 1,536 s each on 32 vCPUs (AMD EPYC).", "single points of a free atom or molecule in VASP, in several spin states (r²SCAN, HSE06) (1 atoms): 62 s on 16 vCPUs (Intel Xeon)."]}